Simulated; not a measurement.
{"formula": "Sc5BSe4", "space_group": "I4/m", "property": "plasma frequency and Fermi velocity", "method": {"name": "r²SCAN", "program": "The DFT code and BoltzTraP2 26.3.1", "known_error": "In our tests on 28 metals, its plasma frequencies missed the measured ones by 13% in the median and were mostly too high, most of all in the magnets Fe and FeSn, at 1.7 and 2.6 times the measured."}, "notes": ["BoltzTraP2 interpolated the bands from 395 irreducible k-points. The sums over the Fermi surface are at 300 K, without spin–orbit coupling. The plasma frequency is Drude's, unscreened. All electrons are taken to have one mean free path λ, which isn't calculated. Correlations that make electrons heavier are left out."], "values": {"plasma_frequency_eV": 3.59, "rms_fermi_velocity_1e5_m_per_s": 5.09, "resistivity_times_mean_free_path_1e-16_ohm_m2": 19.7, "lowest_plasma_frequency_eV": 3.31, "highest_plasma_frequency_eV": 4.09, "resistivity_times_mean_free_path_along_best_axis_1e-16_ohm_m2": 16.3, "resistivity_times_mean_free_path_along_worst_axis_1e-16_ohm_m2": 22.0}, "structure": {"cell": {"a": 8.534, "c": 5.348}, "sites": [["Sc", "2a", 0, 0, 0], ["Sc", "8h", 0.2375, 0.4103, 0], ["B", "2b", 0, 0, 0.5], ["Se", "8h", 0.0937, 0.696, 0]], "relaxed_in": "r²SCAN", "starting_structure": "a calculated one from the Alexandria database"}, "ground_state": {"method": "r²SCAN", "program": "dft", "energy_above_hull_meV_per_atom": 26, "magnetic_order": "none"}, "notes_on_the_results": {"notes": ["The plasma frequency is 3.31 eV in the ab plane and 4.09 along c, with a root mean square of 3.59. On their own k-mesh, these sums have 0.37 states per eV and atom at the Fermi level.", "The resistivity times λ is 22.0 × 10⁻¹⁶ Ω m² in the ab plane and 16.3 along c, with a harmonic mean of 19.7."]}, "run_times": {"this_property": ["r²SCAN single point with band energies (10 atoms, 256 k-points, bands at 56 k-points): 19 s on 4 vCPUs (AMD EPYC).", "r²SCAN single point with band energies, 4 runs (10 atoms, 256 k-points): from 14 s (bands at 168 k-points) to 17 s (bands at 320 k-points) on 16 vCPUs (AMD EPYC), summing to 60 s.", "BoltzTraP2, band interpolation and Boltzmann transport, 3 runs (10 atoms, 4 bands): from 3 s (56 irreducible k-points) to 4 s (395 irreducible k-points) on 4 vCPUs (Intel Xeon), summing to 10 s.", "Together these used 18 vCPU-minutes."]}}